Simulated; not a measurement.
{"step": "MoO2Br* → MoO2* + Br*", "face": "hexagonal MoSi₂(10-11)", "about": "Part of a network of reactions for the thermal atomic layer deposition of MoSi2 on itself. The slab was cut from the crystal at rev-vdW-DF2's lattice (a = 4.612, c = 6.600 Å), and is 6.8 Å thick, with its lowest 45% of atoms held and Si outermost. In rev-vdW-DF2 it had the lowest surface energy, by only 0.7%, of 24 endings of 6 low-index faces that aren't polar, each in its smallest cell, at chemical potentials midway between those of the film's equilibria with its two neighbouring solids. In rev-vdW-DF2's tests of this slab with Cl, CO and an adatom, a finer k-mesh than the energies' moved an energy of adsorption by up to 0.02 eV (1.5%), a wider cell (where the site was the same) by 0.02 eV (1.3%), and more held layers by 0.03 eV (2.0%), where the percentages are of those energies' mean size. The solid MoSi2 of a cycle's reactions is the usual form, against which this one's static energy is +0.028 eV an atom in rev-vdW-DF2. The film is taken to be this form of the crystal, though it may grow in another, or be amorphous.", "method": "Plane-wave PAW DFT in our DFT code. rev-vdW-DF2 made the structures and vibrations, from starts that learned potentials proposed, and r²SCAN+rVV10, optB88-vdW and RPBE are single points on those structures. optB88-vdW is close kin to rev-vdW-DF2, so their agreement shows little, and RPBE has no dispersion, so it binds large fragments too weakly. A star marks what is adsorbed. Each fragment is alone in its cell on a clean face, where a film that grows is crowded and rough. Energies are electronic, with no zero-point energy unless they say so. The slab is Mo18Si42, with its lowest 27 atoms held, in a cell of 1.07 nm² by 22.5 Å, with a dipole correction. Its k-mesh is 2×2 shifted for structures and 3×3 for energies, which are extrapolated from a Gaussian smearing of 0.2 eV. Each energy had a search for lower electronic states. rev-vdW-DF2's also tested for a magnet, and the other methods have spin only where it found one. Wavenumbers are with the slab held still, so by the reduced mass the stretch of a bond to one of its atoms is too low, by up to about half where that atom is much the lighter. Reactants and products are each at their lowest found, and apart, from runs that aren't among those timed here. Atoms count as bonded within 1.22 times the sum of their covalent radii plus 0.1 Å, and hollows of different stacking aren't told apart.", "search": "The learned potential PET-MAD began 18 scans and 40 guesses with the bonds half made, and refined the lowest, which it also tried at 24 other places. Another learned potential climbed from 32 copies of the lowest tops. DFT tried 3 of the lowest paths, and a lower one may exist. Moves between sites and conformers are taken to be faster than the step. One calculator jumped between all these structures, which is the likely cause of any warning on its trajectory's energy.", "known_errors": ["Against 15 barriers of small molecules on Ru, Rh, Ir and NiAl, derived from measurements (three are those of functionals that match molecular beams, one of them RPBE), the mean absolute error was 0.41 eV (46% of the mean size) in rev-vdW-DF2, 0.50 (55%) in r²SCAN+rVV10, 0.35 (39%) in optB88-vdW and 0.16 (18%) in RPBE. On average rev-vdW-DF2 put the 7 from the gas 0.56 eV (77%) too low, the 5 splittings on the surface 0.29 eV (31%) too low and the 3 recombinations 0.28 eV (22%) too high. In rev-vdW-DF2, 29 differences between them of over 0.2 eV (0.87 on average) were 58% off, and 86% had the right sign. So rev-vdW-DF2 missed our pass mark (0.2 eV and 25%, with differences under 50% off and 85% right in sign). RPBE met it. Trends between faces are barely tested. No measured case had a halogen, a precursor or a large ligand, or was on Mo or a silicide.", "In all 26 whole reactions that were checked against tabulated enthalpies (of metal halides, carbonyls and RuO₄), all four methods put the way from the gaseous precursor to the film too far uphill, by a mean 1.6 to 1.9 eV a molecule (47% to 57% of the mean size). Their spread doesn't show this error, and how it's shared among the steps is unknown.", "A random 162 steps were searched again on PET-MAD alone, about three times as hard and from another seed. In rev-vdW-DF2 its top was over 0.1 eV lower (about 14% of a typical barrier) in 24, and that much higher in 11. Only 10 of the lower ones were converged saddles that lead to the products, and those were at most 0.5 eV lower.", "As a test of the program alone, VASP made r²SCAN+rVV10 single points on the same structures for 1099 steps of smaller fragments without spin. Its barriers differed from our DFT code's by a mean 0.004 eV (0.6% of their mean size), and by at most 0.03."], "outcome": "The top is a saddle that was converged on DFT's forces, with a negative curvature along its mode. DFT relaxations from its two sides gave the structures before and after it. Those could stop at 0.05 eV/Å, so either may be a shelf and no true minimum.", "top_above_the_reactants_eV": {"rev-vdW-DF2": 0.58, "r²SCAN+rVV10": 0.63, "optB88-vdW": 0.58, "RPBE": 0.69, "range": "0.11 eV, 18% of their mean size (0.05 eV without RPBE)"}, "reaction_energy_eV": {"rev-vdW-DF2": -0.1, "r²SCAN+rVV10": -0.08, "optB88-vdW": -0.13, "RPBE": 0.13, "range": "0.26 eV, 236% of their mean size (0.05 eV without RPBE)", "signs": "differ, but only by RPBE's"}, "rates": {"about": "By transition-state theory, at kT/h over the highest in free energy of the top and the two sides, with no tunnelling, diffusion or count of equivalent paths. Where two fragments meet, a constant is per site, and is to be multiplied by both coverages. The adsorbate's atoms vibrate harmonically on a rigid slab, with imaginary modes and those under 50 cm⁻¹ raised to that, which understates the entropy of what is loosely bound.", "°C": [200, 300, 400], "forward": {"rev-vdW-DF2_zero_point_change_to_the_top_eV": -0.01, "rev-vdW-DF2_prefactor_over_the_top_at_300_°C_per_s": "1.5e+12", "log10_rate_constant_per_s": {"rev-vdW-DF2": [6.1, 7.2, 7.9], "r²SCAN+rVV10": [5.5, 6.7, 7.5], "optB88-vdW": [6.1, 7.2, 7.9], "RPBE": [4.9, 6.2, 7.1], "range": [1.2, 1.0, 0.8], "range_without_RPBE": [0.6, 0.5, 0.4]}}, "backward": {"rev-vdW-DF2_zero_point_change_to_the_top_eV": -0.01, "rev-vdW-DF2_prefactor_over_the_top_at_300_°C_per_s": "4.6e+12", "log10_rate_constant_per_s": {"rev-vdW-DF2": [5.6, 6.8, 7.7], "r²SCAN+rVV10": [5.2, 6.5, 7.4], "optB88-vdW": [5.2, 6.5, 7.4], "RPBE": [6.8, 7.9, 8.6], "range": [1.6, 1.4, 1.2], "range_without_RPBE": [0.4, 0.3, 0.3]}}}, "in_rev-vdW-DF2": {"apart": {"MoO2Br*": "Mo to 2 Mo and 3 Si; O to 1 Si; O to 1 Mo and 1 Si", "MoO2*": "Mo to 2 Mo and 3 Si; O to 1 Si; O to 1 Mo and 1 Si", "Br*": "Br to 1 Mo and 1 Si"}, "along_the_path": {"before": {"eV_against_the_top_on_the_structures_mesh": -0.28, "parting_Mo1–Br2_Å": 2.68, "bonded": "Mo to 2 Mo and 3 Si; Br to 1 Si; O to 1 Mo and 1 Si; O to 1 Si"}, "top": {"eV_against_the_top_on_the_structures_mesh": 0.0, "parting_Mo1–Br2_Å": 3.43, "bonded": "Mo to 2 Mo and 3 Si; Br to 1 Si; O to 1 Mo and 1 Si; O to 1 Si"}, "after": {"eV_against_the_top_on_the_structures_mesh": -0.31, "parting_Mo1–Br2_Å": 4.36, "bonded": "Mo to 2 Mo and 3 Si; Br to 2 Si; O to 1 Mo and 1 Si; O to 1 Si"}}, "at_the_top": {"bonds_to_the_slab_Å": {"Mo1–Mo(s)": [2.39, 2.77], "Mo1–Si(s)": [2.56, 2.67, 2.86], "Br2–Si(s)": [2.33], "O3–Si(s)": [1.71], "O3–Mo(s)": [2.19], "O4–Si(s)": [1.67]}, "own_bonds_Å": {"Mo1–O3": 2.04, "Mo1–O4": 2.0}, "bader_charge_e": -2.29, "bader_charges_e": {"Mo1": 0.98, "Br2": -0.57, "O3": -1.35, "O4": -1.35}, "work_function_eV": {"clean": 5.07, "with_it": 4.95}, "d_band_centre_of_the_bonded_atoms_when_clean_eV": -0.19, "largest_move_of_a_slab_atom_Å": 0.55, "wavenumbers_cm-1": "58i 49 127 160 172 204 236 339 387 483 585 608", "structure_Å": "Mo1 0.00 0.00 0.50; Br2 2.50 -1.73 2.08; O3 -1.77 1.03 0.55; O4 -1.08 -1.57 1.10; Mo(s) 0.49 -0.79 -1.71; Mo(s) -0.85 2.06 -1.14; Si(s) -1.73 -2.11 -0.34; Si(s) 1.67 1.78 -0.27; Si(s) 2.48 -0.80 -0.05; Si(s) -3.35 0.55 0.10"}}, "notes_on_the_results": {"doubts": ["Br* moves an atom of the slab by 0.8 Å, so it doesn't simply lie on the face as that was cut."]}, "run_times": ["a search for a fragment's poses with the learned potential PET-MAD (64 atoms): 513 s on 16 vCPUs (Intel Xeon).", "a search for a step's saddles with the learned potential PET-MAD (64 atoms): 845 s on 16 vCPUs (Intel Xeon).", "rev-vdW-DF2 search for a saddle and its ends in our DFT code, with the learned potential PET-MAD choosing the steps, 2 runs (64 atoms): 380 to 397 s each on 16 vCPUs (AMD EPYC, Intel Xeon).", "rev-vdW-DF2 relaxation of a slab in our DFT code (60 atoms): 35 s on 16 vCPUs (Intel Xeon).", "rev-vdW-DF2 single point on a slab in our DFT code, with a search for lower electronic states, 3 runs (60 to 64 atoms): 17 to 202 s each on 16 vCPUs (AMD EPYC).", "r²SCAN+rVV10 single point on a slab in our DFT code, with a search for lower electronic states, 2 runs (60 to 64 atoms): 57 to 61 s each on 16 vCPUs (AMD EPYC).", "optB88-vdW single point on a slab in our DFT code, with a search for lower electronic states, 2 runs (60 to 64 atoms): 76 to 101 s each on 16 vCPUs (Intel Xeon).", "RPBE single point on a slab in our DFT code, with a search for lower electronic states, 2 runs (60 to 64 atoms): 30 to 34 s each on 16 vCPUs (Intel Xeon).", "searches for saddles and their ends with a learned potential, and not DFT (64 atoms): 9 s on one shared H100.", "rev-vdW-DF2 force constants of an adsorbate by finite differences in our DFT code (64 atoms): 360 s on 16 vCPUs (Intel Xeon)."]}